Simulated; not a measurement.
{"formula": "LaZn11Ge", "space_group": "C2/m", "property": "electric field gradients and quadrupole couplings", "method": {"name": "r²SCAN", "program": "dft", "known_error": "In our tests on 74 crystals, 83 quadrupole couplings of various elements lay typically 10% from the measured ones, and within 25% four times in five, though small ones can be far off."}, "notes": ["The gradients are for atoms at rest. Vzz is the tensor's principal value of largest size. A coupling is the size of eQVzz/h, for the isotope's tabulated quadrupole moment Q (Stone, IAEA, INDC(NDS)-0833, 2021). A site's number counts its element's sites in the structure's order."], "caution": "Some of these results are doubtful; see the notes after them.", "structure": {"cell": {"a": 5.346, "b": 12.625, "c": 6.743, "beta": 112.61}, "sites": [["La", "2a", 0, 0, 0], ["Zn", "2d", 0, 0.5, 0.5], ["Zn", "4e", 0.25, 0.25, 0], ["Zn", "8j", 0.1031, 0.3872, 0.2196], ["Zn", "8j", 0.2085, 0.1819, 0.3565], ["Ge", "2c", 0, 0, 0.5]], "relaxed_in": "r²SCAN", "starting_structure": "a calculated one from the Alexandria database"}, "values": {"sites": {"La": {"Vzz_1e21_V_per_m2": 4.2, "asymmetry": 0.33, "Vzz_axis": "at 66° to its shortest bond (to Zn)", "isotope": "139La", "quadrupole_coupling_size_MHz": 20.9, "highest_NQR_line_MHz": 4.43}, "Zn1": {"Vzz_1e21_V_per_m2": -2.44, "asymmetry": 0.82, "isotope": "67Zn", "quadrupole_coupling_size_MHz": 7.21, "highest_NQR_line_MHz": 1.96}, "Zn2": {"Vzz_1e21_V_per_m2": 1.79, "asymmetry": 0.73, "isotope": "67Zn", "quadrupole_coupling_size_MHz": 5.27, "highest_NQR_line_MHz": 1.46}, "Zn3": {"Vzz_1e21_V_per_m2": -1.64, "asymmetry": 0.63, "isotope": "67Zn", "quadrupole_coupling_size_MHz": 4.82, "highest_NQR_line_MHz": 1.36}, "Zn4": {"Vzz_1e21_V_per_m2": -4.63, "asymmetry": 0.86, "isotope": "67Zn", "quadrupole_coupling_size_MHz": 13.7, "highest_NQR_line_MHz": 3.7}, "Ge": {"Vzz_1e21_V_per_m2": -6.31, "asymmetry": 0.21, "isotope": "73Ge", "quadrupole_coupling_size_MHz": 29.9, "highest_NQR_line_MHz": 4.96}}}, "ground_state": {"method": "r²SCAN", "program": "dft", "energy_above_hull_meV_per_atom": 96, "magnetic_order": "none"}, "notes_on_the_results": {"notes": ["At Zn1, Zn2, Zn3, Zn4 and Ge, a coarser mesh of k-points may change the gradient by up to a quarter, or by 0.04 × 10²¹ V/m² where it is small.", "Where the asymmetry is near 1, Vzz's sign and axis say little."]}, "run_times": {"this_property": ["r²SCAN single point with electric field gradients, 2 runs (13 atoms): 17 s (432 k-points) and 33 s (900 k-points) on 16 vCPUs (AMD EPYC)."]}}